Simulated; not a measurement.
{"material": "Pm-3m Cu₃Au(111) on Pm-3m ScRh₃(111)", "family": "joints between two conductors", "design": {"substrate": "ScRh3", "film": "Cu3Au", "fit": 1}, "method": "One abrupt interface between two stoichiometric slabs in vacuum, at 0 K, with the film strained to the substrate. Indices are on the axes of each space group's standard setting. Each crystal was relaxed beforehand in r²SCAN+rVV10 in VASP. The learned potential PET-MAD ranked its faces and endings, and with D3 chose the arrangement, and but for magnetic metals and some other magnets set the film's thinning and inner displacements and each slab's far face, which DFT holds as they are. r²SCAN+rVV10 in our DFT code (PAW, 480 eV, dipole correction) relaxed up to 6 Å on each side of the interface, and the same atoms of each slab alone, for up to three pairs of endings. The values are those of the pair with the highest work of separation less the cost of its two cuts, which is the potential's less what the bare slabs gain in DFT.", "check_against_measurements": {"summary": "The works were compared with published values for 30 pairs. The 6 pairs of solid elements, whose values rest on estimated surface energies, were 0.27 J/m² off (root mean square), but the 24 of a metal on a carbide, nitride or boride, mostly measured as liquid drops and then raised by 28% (the median by which the solid metals' calculated surface energies exceed their liquids' measured surface tensions), were 1.3 J/m² too high on average, and their differences hardly beat predicting none (1.15 against 1.26 J/m²). The work functions of 41 faces, nearly all of elements, were 0.31 eV off, and 0.11 eV too low on average. Works between other compounds, and the distance, are unchecked. About a fifth of the library was added after this comparison: most of its magnets, ordered alloys and semimetals, every crystal of over 24 atoms, and those with Pr, Nd or a noble gas.", "properties": {"work of separation": {"bar": "missed, with an error in a change of 1.18 J/m², against a bar of 0.45 and 1.44 for predicting no change", "least_change_taken_as_resolved": "1.45 J/m²"}, "contact potential": {"bar": "missed, with an error in a change of 0.41 eV, against a bar of 0.30 and 0.82 for predicting no change", "least_change_taken_as_resolved": "0.45 eV"}}}, "warnings": ["Nothing tests how far the two crystals would react in time, or whether this interface could be grown. Other faces, endings or oxygen contents can give very different values."], "substrate": {"formula": "ScRh3", "space_group": "Pm-3m", "lattice_lengths_A": [3.891, 3.891, 3.891], "face": "(111)", "cells_in_the_ending": 1, "outer_planes_before_relaxing": "ScRh₃, ScRh₃ at 2.2 Å", "on_the_relaxed_bare_face": "each element's outermost atom lies at a depth of 0.0 Å for Sc and 0.1 Å for Rh", "bare_work_function_eV": 4.33}, "film": {"formula": "Cu3Au", "space_group": "Pm-3m", "lattice_lengths_A": [3.726, 3.726, 3.726], "face": "(111)", "cells_in_the_ending": 1, "outer_planes_before_relaxing": "Cu₃Au, Cu₃Au at 2.2 Å", "on_the_relaxed_bare_face": "each element's outermost atom lies at a depth of 0.0 Å for Au and 0.1 Å for Cu", "note": "The lattice lengths are the unstrained crystal's, and the bare levels the strained film's.", "bare_work_function_eV": 4.79}, "fit": "1 cell of Cu₃Au(111) on 1 of ScRh₃(111), with [1-10] along [10-1], in 26.2 Å² and 48 atoms; the film is strained by +4.4% and +4.4% in the plane and −3.4% along its normal", "values": {"work_of_separation_J_per_m2": 3.66, "shortest_distance_across_A": 2.58, "contact_potential_eV": 0.46}, "standard_errors": {}, "definitions": {"work_of_separation_J_per_m2": "The energy to part the interface into two relaxed slabs, with the film still strained.", "shortest_distance_across_A": "The shortest distance between an atom of the substrate and one of the film.", "contact_potential_eV": "The film's work function less the substrate's, on the bare faces that join."}, "search": ["the learned potential PET-MAD, with D3's dispersion, relaxed 32 placings, and has a work of separation of 3.97 J/m² for this one", "ScRh₃ ends, before relaxing and in one cell of its face, in ScRh₃, ScRh₃ at 2.2 Å", "Cu₃Au ends, before relaxing and in one cell of its face, in Cu₃Au, Cu₃Au at 2.2 Å"], "other_endings": [], "bonding": "shortest distance across 2.58 Å (Cu–Rh, the film's atom first); contacts within 1.17 times their covalent radii and 0.7 Å of both atoms' shortest: Cu–Rh 26.7 per nm² at 2.58–2.69 Å, Au–Rh 7.6 per nm² at 2.76 Å, Au–Sc 3.8 per nm² at 2.81 Å, Cu–Sc 7.6 per nm² at 2.84 Å", "structure": {"cell_A": [[5.503, 0.0, 0.0], [-2.751, 4.765, 0.0], [0.0, 0.0, 38.4]], "symbols": "Sc Rh Rh Rh Sc Rh Rh Rh Sc Rh Rh Rh Sc Rh Rh Rh Sc Rh Rh Rh Sc Rh Rh Rh Cu Cu Cu Au Cu Cu Cu Au Cu Cu Cu Au Cu Cu Cu Au Cu Cu Cu Au Cu Cu Cu Au", "substrate_atoms": 24, "positions_from_the_learned_potential_A": [[2.75, 1.59, 7.34], [-1.37, 3.97, 7.42], [0.0, 1.6, 7.42], [1.37, 3.97, 7.42], [-0.0, 3.18, 9.62], [4.11, 0.8, 9.58], [2.75, 3.16, 9.58], [1.39, 0.8, 9.58], [5.5, 0.0, 11.82], [1.38, 2.38, 11.82], [2.75, 0.0, 11.82], [-1.38, 2.38, 11.82], [2.75, 1.59, 14.06], [-1.37, 3.97, 14.07], [-0.0, 1.59, 14.07], [1.37, 3.97, 14.07], [0.0, 3.17, 16.29], [4.13, 0.79, 16.31], [2.76, 3.17, 16.31], [1.38, 0.79, 16.31], [-2.74, 4.76, 18.45], [1.38, 2.38, 18.57], [-0.01, 4.75, 18.56], [-1.37, 2.4, 18.55], [2.88, 0.04, 30.96], [5.43, 0.05, 30.96], [4.16, 2.25, 30.96], [1.41, 2.37, 31.06], [0.06, 1.59, 28.95], [2.76, 1.59, 28.95], [1.41, 3.93, 28.95], [-1.34, 3.95, 28.98], [2.78, 3.16, 26.91], [0.03, 3.16, 26.9], [1.41, 0.78, 26.9], [4.16, 0.78, 26.9], [0.02, 4.73, 24.85], [-2.72, 4.74, 24.84], [-1.34, 2.38, 24.84], [1.41, 2.37, 24.85], [0.05, 1.58, 22.79], [2.8, 1.56, 22.83], [1.4, 3.93, 22.79], [-1.34, 3.95, 22.75], [2.72, 3.09, 20.73], [0.05, 3.14, 20.66], [1.43, 0.86, 20.73], [4.18, 0.76, 20.78]], "relaxed_positions_A": [[2.75, 1.59, 7.34], [-1.37, 3.97, 7.42], [0.0, 1.6, 7.42], [1.37, 3.97, 7.42], [-0.0, 3.18, 9.62], [4.11, 0.8, 9.58], [2.75, 3.16, 9.58], [1.39, 0.8, 9.58], [5.5, 0.0, 11.82], [1.38, 2.38, 11.82], [2.75, 0.0, 11.82], [-1.38, 2.38, 11.82], [2.75, 1.59, 14.06], [-1.37, 3.97, 14.08], [0.0, 1.6, 14.08], [1.37, 3.97, 14.08], [0.01, 3.17, 16.32], [4.13, 0.79, 16.3], [2.76, 3.17, 16.3], [1.39, 0.79, 16.3], [-2.73, 4.75, 18.43], [1.38, 2.38, 18.56], [-0.01, 4.76, 18.55], [-1.38, 2.39, 18.55], [2.89, 0.03, 30.96], [5.44, 0.04, 30.96], [4.17, 2.24, 30.96], [1.42, 2.36, 31.07], [0.07, 1.58, 28.96], [2.77, 1.58, 28.96], [1.42, 3.92, 28.96], [-1.33, 3.95, 28.98], [2.79, 3.15, 26.91], [0.04, 3.15, 26.91], [1.42, 0.77, 26.91], [4.17, 0.77, 26.91], [0.03, 4.73, 24.84], [-2.71, 4.74, 24.84], [-1.33, 2.38, 24.84], [1.41, 2.36, 24.86], [0.05, 1.59, 22.78], [2.79, 1.56, 22.82], [1.4, 3.93, 22.78], [-1.34, 3.95, 22.74], [2.72, 3.09, 20.73], [0.05, 3.15, 20.64], [1.43, 0.86, 20.73], [4.18, 0.76, 20.78]], "largest_force_eV_per_A": 0.078}, "run_times": ["structure search with the learned potential PET-MAD and D3 (48 atoms): 105 s on 16 vCPUs (AMD EPYC).", "r²SCAN+rVV10 relaxation of a slab in our DFT code, 3 runs (24 to 48 atoms): 32 to 75 s each on 16 vCPUs (AMD EPYC).", "r²SCAN+rVV10 single point of a slab in our DFT code, 3 runs (24 to 48 atoms): 41 to 120 s each on 16 vCPUs (AMD EPYC, Intel Xeon)."]}